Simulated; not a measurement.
{"formula": "PaRuPH", "space_group": "P4/nmm", "property": "Mössbauer parameters", "of": {"nucleus": "99Ru"}, "method": {"name": "r²SCAN", "program": "dft", "known_error": "In our tests its isomer shifts missed 11 measured ones by 0.06 mm/s on average, of a range of 1.9."}, "notes": ["The parameters are for atoms at rest. Velocities are for the γ ray of 89.4 keV. The coupling is eQVzz, for the excited level's tabulated quadrupole moment Q of +231 mb (Stone, IAEA, INDC(NDS)-0833, 2021).", "The isomer shift is against Ru metal, from the density at the nucleus by a straight line that is fitted to the measured shifts of 11 sites. Four of those are complex ions, which we calculated in salts of our own choice. We haven't compared this nucleus's calculated couplings with measured ones.", "Spin–orbit coupling is left out, which can move the gradients at and beside Pa. In our tests it moved some heavy elements' by next to nothing, and Bi's in Bi₂Se₃ by over half.", "The remaining notes are on the crystal's structure and ground state.", "Few compounds of Pa have been made, so a missing competing phase is likelier than usual.", "DFT can miss strong correlation in the 5f bands of protactinium, so the real states at the Fermi level may be quite different."], "values": {"sites": {"Ru": {"isomer_shift_mm_per_s": -0.39, "quadrupole_coupling_mm_per_s": -0.07, "Vzz_1e21_V_per_m2": -0.93, "asymmetry": 0, "Vzz_axis": "along c"}}}, "structure": {"origin_choice": 2, "cell": {"a": 4.017, "c": 6.808}, "sites": [["Pa", "2c", 0.25, 0.25, 0.3313], ["Ru", "2a", 0.75, 0.25, 0], ["P", "2c", 0.25, 0.25, 0.8024], ["H", "2b", 0.75, 0.25, 0.5]], "relaxed_in": "r²SCAN", "starting_structure": "a calculated one from the Alexandria database"}, "ground_state": {"method": "r²SCAN", "program": "dft", "energy_above_hull_meV_per_atom": 0, "magnetic_order": "none"}, "notes_on_the_results": {"notes": ["By Löwdin's projections, Ru's d orbitals hold 7.36 electrons, and dxy + dx²−y² − (dxz + dyz)/2 − dz² is −0.01, with z along the axis of Vzz. These counts move charge from anions to cations, so they compare only between sites with like neighbours, and to about 0.03 electron. A positive imbalance makes Vzz more positive, but uneven p orbitals, which aren't counted, often outweigh it."]}, "run_times": {"this_property": ["r²SCAN single point with electric field gradients (8 atoms, 3,584 k-points): 36 s on 16 vCPUs (Intel Xeon).", "r²SCAN single point with electric field gradients (8 atoms, 1,690 k-points): 83 s on 4 vCPUs (Intel Xeon).", "r²SCAN single point (8 atoms, 720 k-points): 41 s on 4 vCPUs (Intel Xeon).", "Together these used 18 vCPU-minutes."]}}